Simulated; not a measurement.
{"formula": "SrCrO4", "space_group": "I4_1/amd", "property": "elastic stiffness", "method": {"name": "r²SCAN, from the stresses under strains of about 1% with the atoms relaxed, at 0 K", "program": "dft", "known_error": "In our tests of r²SCAN on semiconductors and insulators without moments, the bulk modulus was typically 6% from the measured one (167 crystals), and the shear modulus 4%, mostly too high (57)."}, "notes": ["The constants are the independent ones, in Voigt's notation, with x along a and y in the plane of a and b.", "The first three moduli are a polycrystal's, as Hill's means of Reuss's and Voigt's bounds, and they give the sound speeds and the Debye temperature. The hydrostatic bulk modulus is a single crystal's, in the limit of zero pressure. The minimum conductivity is Cahill's estimate of what vibrations alone would carry in the same solid fully disordered, at high temperature, and isn't the crystal's.", "An elastically stable crystal can still have unstable vibrations.", "The remaining notes are on the crystal's structure and ground state.", "In a chromate or an alkali metal's vanadate, the gap in r²SCAN can be too wide, as four were by 15 to 23% in our tests."], "caution": "Some of these results are doubtful; see the notes after them.", "structure": {"origin_choice": 2, "cell": {"a": 7.533, "c": 6.523}, "sites": [["Sr", "4a", 0, 0.75, 0.125], ["Cr", "4b", 0, 0.25, 0.375], ["O", "16h", 0, 0.0768, 0.2225]], "relaxed_in": "r²SCAN", "starting_structure": "a calculated one from the Open Quantum Materials Database"}, "values": {"bulk_modulus_GPa": 67.1, "shear_modulus_GPa": 20.5, "young_modulus_GPa": 55.9, "poisson_ratio": 0.36, "elastically_stable": true, "elastic_constants_GPa": {"C11": 126, "C12": 16.2, "C13": 38.8, "C33": 180, "C44": 26.1, "C66": 1.9}, "density_g_per_cm3": 3.65, "hydrostatic_bulk_modulus_GPa": 65.2, "bulk_modulus_bounds_GPa": [65.2, 68.9], "shear_modulus_bounds_GPa": [7.7, 33.4], "universal_anisotropy_index": 17, "bulk_over_shear_modulus": 3.26, "young_moduli_along_x_y_z_GPa": [118, 118, 159], "linear_compressibilities_along_x_y_z_per_TPa": [6.23, 6.23, 2.87], "longitudinal_sound_speed_km_per_s": 5.08, "transverse_sound_speed_km_per_s": 2.37, "mean_sound_speed_km_per_s": 2.67, "debye_temperature_K": 319, "minimum_lattice_thermal_conductivity_W_per_m_K": 0.88}, "measured": ["Measured on SrCrO4 (monoclinic, P21/c): density 3.9 g/cm³ (288 K).", "Measured on SrCrO4 (P21/c): density 3.9 g/cm³."], "ground_state": {"method": "r²SCAN", "program": "dft", "energy_above_hull_meV_per_atom": 9, "magnetic_order": "none"}, "notes_on_the_results": {"notes": ["The crystal is so anisotropic that its polycrystal's shear modulus, and what follows from that, is only a rough guide.", "The remaining notes are on the crystal's structure and ground state.", "The crystal lies 9 meV per atom above another structure of this formula, a measured one (COD 9014695) in space group P2_1/c."]}, "run_times": {"this_property": ["r²SCAN relaxation in a fixed cell for the elastic constants, 4 runs (12 atoms, 5×5×5 k-mesh): from 5 s (3 steps) to 11 s (5 steps) on 16 vCPUs (AMD EPYC), summing to 29 s.", "r²SCAN relaxation in a fixed cell for the elastic constants (12 atoms, 5×5×5 k-mesh, 1 step): 10 s on 4 vCPUs (Intel Xeon).", "Together these used 8.4 vCPU-minutes."]}}